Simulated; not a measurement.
{"formula": "V5Se4S4", "space_group": "C2/m", "property": "orbital make-up of the electronic states", "method": {"name": "r²SCAN, with Löwdin's projections of the states", "program": "our DFT code", "known_error": "In our tests on 61 crystals, our DFT code and VASP agreed within 0.05 eV on a centre and 1 point on a share nine times in ten, but another choice of orbitals often changes a share by 10 to 60% of itself, and typically moves a centre by 0.1 eV, or by 0.3 for an early metal's d and 0.7 for a metal's p."}, "notes": ["Our DFT code projects the states on free atoms' orbitals, made orthogonal by Löwdin's method, and our own script averages over energy, so counts and shares are approximate.", "A shell's centre is the mean energy of the middle 80% of its filled states, over all its element's atoms, and its marks are the means around their 10% and 90% points. Its count includes its share of the bonds, so a formally empty shell has one too.", "Energies are from the valence-band top, and states are counted down to −17 eV. A shell may have gaps between its marks, so its centre is a mean and needn't be a level. Weight in a distant band can pull a mark far out, and the centre too.", "The shares of the highest filled and the lowest empty state are means over any states that are degenerate with them. Those within 0.3 eV can differ, since a flatter band nearby can outweigh that state.", "The rest of the states lies in shells that aren't named, such as most elements' outer s, or in no orbital, as between the atoms. Most metals' empty p shells aren't projected on, so their neighbours' counts and shares take in part of that weight.", "These states are calculated without spin–orbit coupling, which would split Se 4p.", "The remaining notes are on the crystal's structure and ground state.", "r²SCAN can choose the wrong magnetic order, or give one to a crystal that really has none."], "caution": "The crystal's structure or ground state is in some doubt; see the notes after the results.", "values": {"filled_shells": {"V 3d": {"electrons_per_atom": 3.7, "centre_eV": -2.16, "lower_mark_eV": -5.6, "upper_mark_eV": -0.5}, "Se 4p": {"electrons_per_atom": 4.5, "centre_eV": -3.13, "lower_mark_eV": -5.2, "upper_mark_eV": -1.3}, "S 3p": {"electrons_per_atom": 4.7, "centre_eV": -3.66, "lower_mark_eV": -5.4, "upper_mark_eV": -1.7}}, "shares_within_0.3_eV_of_the_valence_band_top_percent": {"V 3d": 71, "S 3p": 14, "Se 4p": 12, "the rest": 3}, "shares_within_0.3_eV_of_the_conduction_band_bottom_percent": {"V 3d": 82, "S 3p": 10, "Se 4p": 6, "the rest": 2}, "shares_of_the_highest_filled_state_percent": {"V 3d": 70, "S 3p": 12, "Se 4p": 9, "the rest": 9}, "shares_of_the_lowest_empty_state_percent": {"V 3d": 80, "S 3p": 15, "Se 4p": 2, "the rest": 2}, "other_spins_edge_below_the_valence_band_top_eV": 0.24, "other_spins_edge_above_the_conduction_band_bottom_eV": 0.19, "top_and_bottom_have_opposite_spins": false}, "structure": {"cell": {"a": 11.494, "b": 7.071, "c": 8.253, "beta": 133.52}, "sites": [["V", "2a", 0, 0, 0], ["V", "4h", 0, 0.2145, 0.5], ["V", "4i", 0.2441, 0, 0.9592], ["Se", "4i", 0.2235, 0, 0.6484], ["Se", "4i", 0.3058, 0, 0.3269], ["S", "8j", 0.0528, 0.2401, 0.8405]], "relaxed_in": "r²SCAN", "starting_structure": "a calculated one, made by putting other elements into a structure from the Materials Project or the Crystallography Open Database and relaxing it with the learned potential PET-OMat"}, "ground_state": {"method": "r²SCAN", "program": "our DFT code", "energy_above_hull_meV_per_atom": 8, "magnetic_order": "ferromagnetic"}, "notes_on_the_results": {"notes": ["The remaining notes are on the crystal's structure and ground state.", "Calculated moments can open a gap as narrow as this crystal's in one that is really a metal, as r²SCAN's do in TaSe₂, though a real gap may also be wider."]}, "run_times": {"this_property": ["Our DFT code, r²SCAN single point with density of states (13 atoms, 6×6×6 k-mesh, 11×11×11 k-mesh for the density of states, spin-polarised): 1.8 min on 16 vCPUs (AMD EPYC)."]}}